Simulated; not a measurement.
{"formula": "PrNdO2S", "space_group": "P3m1", "property": "band gap", "method": {"name": "HSE06, without phonons or spin–orbit coupling", "program": "our DFT code", "known_error": "In our tests on six semiconductors with 4f electrons in the core, HSE06's gap was narrower than the measured one, mostly an edge of absorption, by 0.35 eV on average and by up to 0.6."}, "notes": ["Real 4f levels can lie within the gap, and absorb light below it.", "The remaining notes are on the crystal's structure and ground state.", "Pr and Nd are calculated as trivalent, with their 4f electrons held in the core, so those moments and levels are left out. Their PAW files are pslibrary's, regenerated with an added f projector that was set by agreement with VASP.", "Pr's filled 4f level can really lie above the anions' bands, and narrow the gap greatly. Pr₂O₃'s measured optical gap is 3.9 eV (quoted by Boust et al., arXiv:2110.00400), while in our test HSE06 gave 5.3 with Pr's 4f shell frozen."], "structure": {"cell": {"a": 3.992, "c": 6.866}, "sites": [["Pr", "1a", 0, 0, 0], ["Nd", "1b", "1/3", "2/3", 0.4389], ["O", "1a", 0, 0, 0.3508], ["O", "1b", "1/3", "2/3", 0.0929], ["S", "1c", "2/3", "1/3", 0.718]], "relaxed_in": "r²SCAN", "starting_structure": "a calculated one from the Open Quantum Materials Database"}, "values": {"band_gap_eV": 3.93, "gap_type": "indirect", "valence_top_at": "A", "conduction_bottom_at": "K", "least_direct_gap_eV": 4.51, "least_direct_gap_at": "Γ"}, "ground_state": {"method": "r²SCAN", "program": "our DFT code", "energy_above_hull_meV_per_atom": 1, "band_gap_eV": 3.21, "magnetic_order_without_4f_moments": "none"}, "run_times": {"this_property": ["Our DFT code, HSE06 single point with band energies (5 atoms, 75 k-points, bands at 3 k-points): 19 s on 16 vCPUs (Intel Xeon)."]}}